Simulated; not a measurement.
{"material": "amorphous Ge₂₈Sb₅Se₄₃Te₂₄", "nominal_atomic_percent": {"Ge": 28.0, "Sb": 5.0, "Se": 43.0, "Te": 24.0}, "how_its_cells_were_made": "A learned potential (a NEP) cooled 6 melts of about 100 atoms (starting temperature 1200 K) at 0.7 K/ps, under 0.3 GPa, and another, PET-MAD, annealed them. VASP, in r²SCAN+rVV10 without spin, then relaxed each glass's atoms and volume at 0 K. The melts were cooled under a load, which was chosen to bring six trial glasses near their measured densities. So fast a quench leaves more disorder than a real glass has, and the composition may really crystallise or unmix.", "cell": "Number 6 of 6. One cell's values scatter about the glass's.", "atoms_in_the_cell": {"Ge": 28, "Sb": 6, "Se": 43, "Te": 24}, "structure": {"method": "A learned potential's quench, last relaxed in r²SCAN+rVV10 by our DFT code.", "cubic_cell_side_angstrom": 14.614, "positions_angstrom": {"Ge": [[12.09, 13.62, 1.15], [13.67, 0.15, 6.67], [5.01, 6.0, 10.44], [14.49, 4.19, 7.2], [6.87, 0.42, 3.81], [7.75, 11.78, 4.42], [1.97, 4.22, 0.22], [13.7, 2.56, 1.79], [1.16, 12.52, 4.91], [9.75, 1.92, 0.91], [4.5, 0.86, 6.84], [9.55, 8.62, 3.54], [3.54, 7.04, 1.59], [3.48, 12.8, 13.7], [2.35, 10.76, 1.97], [6.63, 0.52, 13.88], [14.48, 9.54, 7.07], [12.02, 2.78, 9.62], [7.63, 11.04, 8.93], [7.07, 7.24, 6.01], [1.84, 4.13, 11.08], [10.85, 8.05, 0.21], [3.8, 1.49, 12.27], [13.37, 12.01, 4.43], [10.91, 5.57, 11.45], [10.03, 13.99, 12.72], [9.5, 3.79, 7.2], [5.92, 4.27, 7.2]], "Sb": [[7.78, 7.49, 12.09], [3.99, 11.23, 10.67], [2.72, 8.73, 4.88], [10.47, 10.79, 10.57], [10.75, 4.15, 2.17], [2.12, 1.5, 7.91]], "Se": [[12.64, 10.08, 5.67], [14.05, 0.34, 0.99], [12.81, 2.4, 7.19], [11.69, 12.54, 13.64], [12.06, 13.85, 5.19], [8.03, 13.25, 13.8], [1.09, 0.29, 5.34], [1.54, 6.55, 0.38], [3.14, 12.4, 3.56], [13.36, 9.04, 9.13], [4.5, 14.59, 0.34], [7.86, 5.38, 8.01], [11.18, 5.46, 7.83], [7.36, 2.19, 0.8], [7.95, 10.56, 11.26], [1.51, 11.94, 0.1], [9.91, 10.93, 4.01], [12.64, 8.8, 13.49], [1.93, 3.52, 6.25], [5.54, 8.3, 10.71], [0.81, 3.15, 13.01], [4.3, 3.67, 0.38], [6.89, 5.01, 11.46], [10.11, 13.45, 10.42], [6.22, 2.05, 7.98], [12.36, 2.76, 3.71], [5.09, 11.24, 13.04], [11.52, 7.75, 2.5], [9.77, 7.55, 10.42], [9.45, 7.35, 5.49], [1.14, 7.57, 6.57], [3.17, 5.88, 11.94], [4.23, 9.34, 1.52], [4.67, 13.23, 7.67], [12.82, 11.57, 2.15], [1.39, 3.01, 2.18], [9.82, 10.78, 8.05], [4.51, 1.01, 4.53], [4.24, 5.68, 8.15], [6.19, 1.39, 11.75], [12.69, 4.18, 0.38], [10.13, 14.48, 2.14], [3.46, 2.74, 10.01]], "Te": [[6.29, 4.57, 4.57], [10.72, 1.82, 13.09], [3.27, 6.06, 4.01], [7.58, 8.56, 1.84], [14.41, 10.61, 10.83], [2.06, 9.26, 11.46], [8.15, 13.81, 5.88], [0.6, 9.25, 3.05], [0.05, 5.28, 9.58], [6.53, 13.38, 9.42], [13.55, 0.85, 10.75], [1.76, 11.29, 7.15], [9.72, 5.82, 13.96], [14.05, 13.49, 8.93], [6.4, 12.62, 2.41], [9.69, 1.67, 8.72], [8.6, 2.96, 4.81], [9.19, 10.06, 0.19], [12.96, 6.05, 6.14], [5.6, 5.88, 0.46], [2.51, 13.65, 11.42], [5.95, 9.27, 7.9], [13.25, 6.68, 12.19], [6.05, 9.9, 5.12]]}}, "density": {"method": "The volume that VASP's r²SCAN+rVV10 gave after the learned potential's quench.", "known_error": "It was about 4% under the measured density in 32 chalcogenide glasses and films.", "g_per_cm3": 4.91}, "thermal_conductivity": {"method": "Calculated by the harmonic theory of Allen and Feldman, in r²SCAN+rVV10 without spin, by our plane-wave PAW DFT code. That relaxed the cell's atoms again at its volume, to 0.003 eV/Å, and found its force constants by perturbation theory, at 300 eV and Γ. They were interpolated to 4×4×4 wavevectors, with the long-ranged forces of the Born charges. A mode's diffusivity sums its couplings to the others by the heat flux, and we gave that sum's delta function a Gaussian's standard deviation of 0.35 meV, which is four spacings of the lower half of the modes. The modes have Bose–Einstein statistics, and the structure is frozen at every temperature. Anharmonicity, the long free paths of sound waves, any electrons' heat and a film's interfaces are left out.", "known_error": "It usually reads low, and it failed its check on changes. For about 35 chalcogenide glasses and films at room temperature, it gave a median of about 0.75 of the measured value, and 0.6 to 1.15 for eight in ten. Most bulk selenides read about 0.7, as did Ge₂Sb₂Te₅, the best-measured film, while one laboratory's films and two Te-rich glasses mostly read high. It followed the changes among bulk Ge–Ga–Se glasses, but among like tellurides it did worse than assuming none. Other temperatures are unchecked, and many such glasses soften or crystallise below 600 K.", "at_300_k_w_per_m_k": 0.135, "along_x_y_and_z_at_300_k_w_per_m_k": [0.13, 0.144, 0.131], "by_temperature_w_per_m_k": {"100 K": 0.123, "150 K": 0.13, "200 K": 0.133, "250 K": 0.134, "300 K": 0.135, "400 K": 0.136, "500 K": 0.136, "600 K": 0.136}}, "dielectric_response": {"method": "Perturbation theory in r²SCAN+rVV10 by our DFT code, on one shifted k-point, with the ions' part from the harmonic modes at Γ. One soft mode can dominate that part in a cell.", "known_error": "These weren't checked against measurements, and defect levels in a quenched cell's gap can inflate them. In 99 chalcogenide cells the electronic constant was a median 6% above that of a method in VASP, and the static one 9%. In this cell, the program warned that the k-points may be too few for this response.", "electronic_dielectric_constant": 10.0, "static_dielectric_constant": 16.0, "mean_born_charges_e": {"Ge": 2.32, "Sb": 2.93, "Se": -1.56, "Te": -0.64}}, "run_times": ["r²SCAN+rVV10 relaxation, perturbation theory with a field and Allen–Feldman sums in our DFT code (101 atoms): 1,832 s on 16 vCPUs (Intel Xeon)."]}